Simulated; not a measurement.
{"formula": "Ta4C3N", "space_group": "Pm-3m", "property": "electron–phonon coupling and superconductivity", "method": {"name": "An attempt at harmonic phonons and their coupling to the electrons by linear response in PBEsol, with spin–orbit coupling, and then at the isotropic Eliashberg equations, with an assumed μ* of 0.13, the conventional value (arXiv:cond-mat/9604124), which we take at the phonons' root mean square energy", "program": "dft"}, "notes": ["The second relaxation has no spin–orbit coupling.", "It's in PBEsol since the DFT code's linear response in r²SCAN doesn't take spin–orbit coupling."], "caution": "Some of these results are doubtful; see the notes after them.", "values": {"electron_phonon_coupling_lambda": null, "superconducting_temperature_K": null}, "structure": {"cell": {"a": 4.445}, "sites": [["Ta", "1a", 0, 0, 0], ["Ta", "3c", 0, 0.5, 0.5], ["C", "3d", 0.5, 0, 0], ["N", "1b", 0.5, 0.5, 0.5]], "relaxed_in": "r²SCAN", "starting_structure": "an ordered model of a disordered alloy, made by putting other elements into a structure from the Materials Project or the Crystallography Open Database and relaxing it with the learned potential PET-OMat"}, "ground_state": {"method": "r²SCAN", "program": "dft", "energy_above_hull_meV_per_atom": 81, "magnetic_order": "none"}, "notes_on_the_results": {"notes": ["No value is given. In PBEsol it has an imaginary harmonic phonon, of 6.2i meV at q = (0.25, 0.25, 0) in the reciprocal axes of the cell that is given. The crystal may distort, or be held by its atoms' own motion, or the functional may be wrong. In that phonon, Ta has 66% of the atoms' mean square displacement, N 22% and C 12%. Of the mean square motion between Ta and its nearest neighbours (C and N), 10% is along the bonds and the rest across them. The run stops at the first phonon past about 2.5i meV, so any that it hadn't reached may be more strongly imaginary. There were 2 runs, in which the phonons' mesh, the k-points and the Fermi surface's mesh stood for supercells of the following widths. At 13, 40 and 88 Å, the softest phonons depended much on their interpolation, and λ was 1.34. The run at 15, 31 and 92 Å gave this result. The last run that gave numbers is the one at 13, 40 and 88 Å.", "The run's numbers follow all the same. They may be far off.", "The DFT code relaxed the crystal again in PBEsol, where its volume is 1.4% smaller. Linear response gave its harmonic phonons and their coupling to the electrons, with spin–orbit coupling, on a mesh that stands for a supercell 13 Å wide. The electrons' smearing of 0.4 eV, with which the phonons were calculated, can hide a weak charge-density wave.", "Coupling: λ = 1.34, with 0.34 states per eV per atom at PBEsol's Fermi level. The phonons that couple have a logarithmic mean of 14.6 meV and a root mean square of 30.5 meV, so λ⟨ω²⟩ = 1249 meV². That product goes inversely as the mass of the atoms that move, so it weighs light atoms most, and compares the strength of scattering only between crystals of like masses. The highest phonon is 85.0 meV.", "Phonons under 12.5 meV give half of λ. By wavevector, the 33% of the zone that couples most strongly gives half. The three lowest of the 24 branches give 50%. By the atoms that move, Ta gives 1.13, C gives 0.15 and N gives 0.06.", "Transition: the isotropic Eliashberg equations give 15.1 K with an assumed repulsion of μ* = 0.13 at the phonons' root mean square energy, 17.5 K with 0.10 and 13.0 K with 0.16. McMillan's formula gives 15.5 K, and Allen and Dynes's 17.2 K.", "The anisotropic equations, which let the gap vary over the Fermi surface as it can in a clean crystal, and follow the density of states away from the Fermi level, give 15.6 K. At a quarter of that temperature, the middle 90% of the states at the Fermi level have gaps of 2.15 to 3.35 meV, a spread of 44% of their mean.", "The coupling makes the electrons 1 + λ = 2.34 times as heavy, and with that their heat capacity over the temperature is γ = 14.87 mJ/(mol K²) per formula unit. The bands alone give a plasma energy of E = 8.4 eV and a Fermi speed of v = 0.93 × 10⁶ m/s, in the mean over directions. Without defects, the London penetration depth is then ħc√(1 + λ)/E = 36 nm. Mitrović's fit gives a superconducting gap of Δ = 2.69 meV for the isotropic transition, and so a coherence length of ħv/(πΔ(1 + λ)) = 30.9 nm.", "With an eighth of the points on the mesh for the Fermi surface, λ comes out within 1%, and the transition 0.3 K higher. The full mesh's density of states is within 3% of the converged one. These numbers are from the run at 13, 40 and 88 Å. The phonons were calculated directly at none of the wavevectors that would double the primitive cell, so an instability there could be missed. Correcting the interpolated phonons on a finer mesh of k-points moves λ by 42%, so it is rougher than usual.", "Its λ is over 1.3, and one so large is often overstated. In our test, three compounds with one got about two to three times the λ that measurements give."], "on_the_method": {"known_error": "In our tests on 11 heavy superconductors it gave 0.4 to 3.4 times the measured transition temperatures, and typically 0.8 times. Those runs had passed the checks that this one failed."}}, "run_times": {"this_property": ["PBEsol single point, 2 runs (8 atoms): 4 s (5×5×5 k-mesh) and 6 s (11×11×11 k-mesh) on 4 vCPUs (AMD EPYC).", "PBEsol relaxation (8 atoms, 500 k-points, 5 steps): 6 s on 4 vCPUs (AMD EPYC).", "PBEsol+SOC DFPT electron–phonon coupling with its ground state, Boltzmann resistivity and Eliashberg equations (8 atoms, 9×9×9 k-mesh, 3×3×3 q-mesh, 20×20×20 fine k- and q-mesh): 2.7 h on 60 vCPUs (Intel Xeon).", "PBEsol+SOC DFPT electron–phonon coupling with its ground state, Boltzmann resistivity and Eliashberg equations, stopped early after an imaginary phonon (8 atoms, 256 k-points, 32-point q-mesh): 7.3 min on 60 vCPUs (Intel Xeon).", "Together these used 169 vCPU-hours."]}}